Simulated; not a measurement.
{"formula": "Na2IrCuH6", "space_group": "P-3m1", "property": "relaxed structure and formation energy", "method": {"name": "r²SCAN", "program": "dft", "known_error": "On compounds other than oxides and halides in our tests, it missed measured formation enthalpies by 0.06 eV per atom and volumes by 1.6% on average. Its competing phases and elements may have used any of our builds. Put on one zero, their energies agreed within 0.13 meV per atom in nine of ten, but about one magnetic run in fifty ended in another state."}, "notes": ["A learned potential took the relaxation's first steps, and DFT finished it. No distortion of lower symmetry was looked for, except any that an order of spins or orbitals brings, so the crystal may be unstable against one.", "The values with spin–orbit coupling rest on a further run, with no atom moved. All the others leave it out.", "The hull is built from a list of measured and predicted phases of these elements, in the same method. Most of those were relaxed by a learned potential and then loosely by DFT, which in a few left the potential's cell as it was.", "In our tests the cohesive energies of 22 transition metals missed by 0.4 eV per atom on average, and a compound carries its elements' errors in proportion.", "The formation energy leaves out zero-point energy, which matters with so much hydrogen.", "The formation energy is relative to bcc Na, fcc Ir, fcc Cu and H₂ molecules.", "Our list of phases has no other structure of this formula, so none was compared.", "The gap in r²SCAN is typically 20 to 30% too narrow, by our tests."], "structure": {"cell": {"a": 5.141, "c": 4.952}, "sites": [["Na", "2d", "1/3", "2/3", 0.1765], ["Ir", "1a", 0, 0, 0], ["Cu", "1b", 0, 0, 0.5], ["H", "6i", 0.15, 0.85, 0.7938]], "relaxed_in": "r²SCAN", "before_relaxation": {"source": "a calculated one from the Alexandria database", "space_group": "P-3m1", "cell": {"a": 5.189, "c": 4.998}, "sites": [["Na", "2d", "1/3", "2/3", 0.1738], ["Ir", "1a", 0, 0, 0], ["Cu", "1b", 0, 0, 0.5], ["H", "6i", 0.15, 0.85, 0.7942]]}}, "values": {"formation_energy_eV_per_atom": -0.31, "energy_above_hull_meV_per_atom": 38, "cohesive_energy_eV_per_atom": 3.03, "band_gap_eV": 1.47, "gap_is_direct": false, "least_direct_gap_eV": 1.64, "density_g_per_cm3": 4.51, "volume_Å3_per_atom": 11.34, "magnetic_order": "none", "formation_energy_with_spin_orbit_eV_per_atom": -0.308, "band_gap_with_spin_orbit_eV": 1.38, "least_direct_gap_with_spin_orbit_eV": 1.66, "dimensions_of_bonding": 3, "is_polar": false, "nearest_neighbours_Å": {"Ir–H": 1.68, "Cu–H": 1.97, "Na–H": 2.5}, "neighbours": {"Na": "9 H (3 at 2.50 and 6 at 2.58 Å)", "Ir": "6 H at 1.68 Å and 2 Cu at 2.48 Å (Cu–Ir–Cu 180°) [IrH₆ octahedron, angles 87 to 93°]", "Cu": "6 H at 1.97 Å and 2 Ir at 2.48 Å (Ir–Cu–Ir 180°)", "H": "1 Ir at 1.68 Å, 1 Cu at 1.97 Å and 3 Na (1 at 2.50 and 2 at 2.58 Å)"}, "shortest_distances_of_other_pairs_Å": {"Na–Ir": 3.09, "Na–Cu": 3.37, "Na–Na": 3.44}, "lowest_mixture_of_other_formulas": [{"formula": "Na2IrH7", "space_group": "Cmcm", "share_of_atoms": 0.667, "formation_energy_eV_per_atom": -0.366, "structure_is_from": "our own calculations"}, {"formula": "Na3IrH6", "space_group": "Pnma", "share_of_atoms": 0.222, "formation_energy_eV_per_atom": -0.468, "structure_is_from": "the Materials Project"}, {"formula": "Cu", "share_of_atoms": 0.1}, {"formula": "Ir", "share_of_atoms": 0.011}], "energy_above_that_mixture_meV_per_atom": 38}, "notes_on_the_results": {"notes": ["Through its 9 H, Na shares faces with 3 Na and 3 Ir, edges with 3 Cu, and corners with 6 Na and 3 Cu. Through its 6 H, Ir shares faces with 6 Na and 2 Cu. Through its 6 H, Cu shares faces with 2 Ir, edges with 6 Na, and corners with 6 Na.", "The relaxed crystal is itself among the listed phases, one from Alexandria.", "No moments survive from a start with parallel spins.", "The band gap is indirect, from A to L. The least direct gap lies at L."]}, "run_times": {"relaxation_and_ground_state": ["The learned potential PET-MAD, first guess at the structure, which DFT may not use (10 atoms): 18 s on 4 vCPUs (AMD EPYC).", "r²SCAN single point, 3 runs (10 atoms): from 6 s (5×5×5 k-mesh, spin-polarised) to 12 s (486 k-points) on 4 vCPUs (Intel Xeon), summing to 24 s.", "r²SCAN relaxation (10 atoms, 5×5×5 k-mesh, 7 steps): 16 s on 4 vCPUs (Intel Xeon).", "r²SCAN single point with band energies, 2 runs (10 atoms, 5×5×5 k-mesh): 9 s (bands at 36 k-points) and 12 s (bands at 94 k-points) on 4 vCPUs (Intel Xeon).", "r²SCAN+SOC single point with band energies (10 atoms, 4×4×4 k-mesh, bands at 10 k-points): 11 s on 4 vCPUs (Intel Xeon).", "Together these used 6.0 vCPU-minutes."]}}